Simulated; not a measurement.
{"material": "amorphous Nb₁O₁.₅₂N₀.₆₅ on Ge", "family": "amorphous insulators on silicon, germanium and other cubic channels", "design": {"channel": "Ge", "host": "Nb", "guest": null, "share": 0.1, "nitrogen": 0.3}, "what": "one periodic stack of amorphous Nb₁O₁.₅₂N₀.₆₅ and Ge(001), with two interfaces", "formula": "Nb40Ge88N30O71", "method": "A stack is periodic, with two abrupt interfaces on Ge(001), and has no native oxide, interlayer, hydrogen or fixed charge. The insulator has just enough extra anions to take the electrons of the faces' cut bonds. The insulator was melted and quenched between the faces by the learned potential PET-MAD, with every mass set to 25 u, under restraints that keep the channel whole, its back bonds free of anions, the anions apart and the film unpolarised. Then r²SCAN relaxed it for up to about eight steps at one k-point, with the channel's inner planes held, and lined up the two sides by the potentials at their atoms. The insulator's edges are medians over 6 cells of the glass alone, which PET-MAD quenched and r²SCAN relaxed. They are from PBE0 with 1/ε∞ of exact exchange, in one snapshot of PET-MAD's zero-point and 300 K vibrations. The channel's edges are HSE06's at r²SCAN's lattice, with the valence edge raised as spin–orbit coupling raises r²SCAN's. The code is our DFT code, but for the channel's lattice and spin–orbit shift and the glass's ε∞, which are VASP's.", "check_against_measurements": {"summary": "This method failed its check, against internal photoemission from one group on 12 channels and photoemission from seven groups on silicon. Between channels, a change in the insulator's conduction edge over the channel's valence edge was 0.68 eV off (root mean square), where 0.5 was allowed and predicting no change gives 0.70. A change of insulator was 0.69 eV off for electrons, against 0.64, and 0.87 for holes, against 0.92. Without silica, both were about twice as far off as predicting no change. Against internal photoemission, the conduction edges of insulators other than silica lay 0.5 eV too low on silicon, on average, and 0.5 eV too high on germanium. Barriers for holes were 0.7 eV too high on average, and Al₂O₃'s and HfO₂'s on silicon 0.9 to 2.3 eV too high. Nine of the alloy channels weren't compared, SiGe among them. The channel's gap, which the barrier for electrons subtracts, is unchecked, as are the density, the permittivity and the bonds.", "properties": {}}, "caveats": ["The potential feels no long-range field, and it sets where the ions near the interface end up, and so the interface's dipole. Melting eight pairs again in r²SCAN moved their mean barriers by up to 0.7 eV, and the standard errors leave that out.", "A stack has a gap if r²SCAN gives it over 0.3 eV at its one k-point. The others are averaged in, and the mean is unsound if they are the majority.", "By our own rule, a cell is partly crystallised if its cations' strongest Bragg peak is over half a perfect crystal's. Glassy ones have 0.15 to 0.4 of it, and some lie between.", "The hybrid's gaps of these glasses can miss those of real films by about 2 eV either way. Silica's is 9.9 eV against a measured 8.9 (Afanas'ev and Stesmans, 2000)."], "this_stack": {"electron_barrier_ev": 0.79, "hole_barrier_ev": 2.195, "r2scan_gap_at_one_k_point_ev": 0.852}, "mean_of_all_stacks": {"electron_barrier_ev": 0.713, "hole_barrier_ev": 2.273, "percent_with_a_gap": 90.0}, "partly_crystallised": false, "strongest_bragg_peak_of_the_cations": 0.257, "mean_atom_of_the_channel_faces": {"bonds_to_insulator_anions": 2.062, "bonds_to_insulator_cations": 0.062, "bonds_along_the_face": 0.0, "share_with_under_four_bonds": 0.0}, "largest_force_left_ev_angstrom": 0.186, "quench_ps": 13.8, "structure_from_learned_potential": {"lattice_angstrom": [[11.361, 0.0, 0.0], [0.0, 11.361, 0.0], [0.0, 0.0, 38.665]], "sites_fractional": [["Ge", 0.0278, 0.0392, 0.3703], ["Ge", 0.2281, 0.2364, 0.3662], ["Ge", 0.0284, 0.5124, 0.3653], ["Ge", 0.2258, 0.7209, 0.3674], ["Ge", 0.5315, 0.0309, 0.3732], ["Ge", 0.7079, 0.2477, 0.3713], ["Ge", 0.5238, 0.5269, 0.368], ["Ge", 0.7388, 0.7345, 0.3749], ["Ge", 0.1313, 0.3755, 0.3274], ["Ge", 0.3712, 0.114, 0.3336], ["Ge", 0.1269, 0.8847, 0.3327], ["Ge", 0.3719, 0.6208, 0.3303], ["Ge", 0.6257, 0.3854, 0.3289], ["Ge", 0.8633, 0.129, 0.3361], ["Ge", 0.6396, 0.8825, 0.3341], ["Ge", 0.8755, 0.6273, 0.3334], ["Ge", 0.9934, 0.2489, 0.2959], ["Ge", 0.2534, 0.9967, 0.2936], ["Ge", 0.9996, 0.7549, 0.296], ["Ge", 0.2532, 0.5002, 0.2922], ["Ge", 0.495, 0.2496, 0.2959], ["Ge", 0.7534, 0.0035, 0.2948], ["Ge", 0.5026, 0.7569, 0.2965], ["Ge", 0.7563, 0.5044, 0.2938], ["Ge", 0.125, 0.125, 0.2571], ["Ge", 0.375, 0.375, 0.2571], ["Ge", 0.125, 0.625, 0.2571], ["Ge", 0.375, 0.875, 0.2571], ["Ge", 0.625, 0.125, 0.2571], ["Ge", 0.875, 0.375, 0.2571], ["Ge", 0.625, 0.625, 0.2571], ["Ge", 0.875, 0.875, 0.2571], ["Ge", 0.0, 0.0, 0.2204], ["Ge", 0.25, 0.25, 0.2204], ["Ge", 0.0, 0.5, 0.2204], ["Ge", 0.25, 0.75, 0.2204], ["Ge", 0.5, 0.0, 0.2204], ["Ge", 0.75, 0.25, 0.2204], ["Ge", 0.5, 0.5, 0.2204], ["Ge", 0.75, 0.75, 0.2204], ["Ge", 0.125, 0.375, 0.1836], ["Ge", 0.375, 0.125, 0.1836], ["Ge", 0.125, 0.875, 0.1836], ["Ge", 0.375, 0.625, 0.1836], ["Ge", 0.625, 0.375, 0.1836], ["Ge", 0.875, 0.125, 0.1836], ["Ge", 0.625, 0.875, 0.1836], ["Ge", 0.875, 0.625, 0.1836], ["Ge", 0.0, 0.25, 0.1469], ["Ge", 0.25, 0.0, 0.1469], ["Ge", 0.0, 0.75, 0.1469], ["Ge", 0.25, 0.5, 0.1469], ["Ge", 0.5, 0.25, 0.1469], ["Ge", 0.75, 0.0, 0.1469], ["Ge", 0.5, 0.75, 0.1469], ["Ge", 0.75, 0.5, 0.1469], ["Ge", 0.125, 0.125, 0.1102], ["Ge", 0.375, 0.375, 0.1102], ["Ge", 0.125, 0.625, 0.1102], ["Ge", 0.375, 0.875, 0.1102], ["Ge", 0.625, 0.125, 0.1102], ["Ge", 0.875, 0.375, 0.1102], ["Ge", 0.625, 0.625, 0.1102], ["Ge", 0.875, 0.875, 0.1102], ["Ge", 0.999, 0.0009, 0.0706], ["Ge", 0.2488, 0.25, 0.0746], ["Ge", 0.0003, 0.501, 0.0737], ["Ge", 0.2498, 0.7495, 0.0713], ["Ge", 0.494, 0.003, 0.0733], ["Ge", 0.75, 0.2502, 0.0719], ["Ge", 0.5005, 0.5001, 0.0738], ["Ge", 0.75, 0.7501, 0.0737], ["Ge", 0.1255, 0.3736, 0.0385], ["Ge", 0.3672, 0.1258, 0.0369], ["Ge", 0.1173, 0.8645, 0.0327], ["Ge", 0.3857, 0.6284, 0.0359], ["Ge", 0.6169, 0.3704, 0.0363], ["Ge", 0.8764, 0.1353, 0.0323], ["Ge", 0.6161, 0.8746, 0.0388], ["Ge", 0.8875, 0.6352, 0.0378], ["Ge", 0.0308, 0.2437, 0.9957], ["Ge", 0.2316, 0.0116, 0.9994], ["Ge", 0.9621, 0.782, 0.989], ["Ge", 0.271, 0.4828, 0.0046], ["Ge", 0.4674, 0.2694, 0.9998], ["Ge", 0.7476, 0.99, 0.0034], ["Ge", 0.5311, 0.73, 0.9971], ["Ge", 0.7419, 0.5156, 0.0075], ["Nb", 0.0424, 0.256, 0.4365], ["N", 0.1326, 0.6113, 0.3905], ["O", 0.2101, 0.5532, 0.9671], ["N", 0.2147, 0.9301, 0.4664], ["O", 0.8792, 0.7734, 0.7717], ["O", 0.5807, 0.9467, 0.9034], ["O", 0.764, 0.4569, 0.8396], ["N", 0.662, 0.6429, 0.9859], ["Nb", 0.3626, 0.0539, 0.7159], ["N", 0.1657, 0.148, 0.8935], ["Nb", 0.6359, 0.9571, 0.7473], ["O", 0.7901, 0.9932, 0.8809], ["O", 0.4608, 0.3751, 0.4695], ["O", 0.0714, 0.6713, 0.7857], ["O", 0.3491, 0.8969, 0.7237], ["Nb", 0.3472, 0.4147, 0.86], ["O", 0.8106, 0.6116, 0.4124], ["N", 0.3354, 0.1287, 0.7572], ["N", 0.5656, 0.8477, 0.7741], ["O", 0.2701, 0.7141, 0.7497], ["O", 0.1111, 0.1089, 0.9853], ["O", 0.3887, 0.8417, 0.8849], ["O", 0.3937, 0.0276, 0.6567], ["Nb", 0.3293, 0.144, 0.807], ["O", 0.9066, 0.3183, 0.8869], ["Nb", 0.1527, 0.7991, 0.4915], ["O", 0.1587, 0.3993, 0.4494], ["O", 0.4121, 0.1425, 0.4571], ["O", 0.2391, 0.3813, 0.8985], ["N", 0.9941, 0.8449, 0.4748], ["Nb", 0.7548, 0.6218, 0.9428], ["O", 0.5862, 0.8992, 0.8413], ["Nb", 0.0433, 0.9918, 0.4497], ["N", 0.9229, 0.692, 0.9489], ["O", 0.1481, 0.4754, 0.7644], ["O", 0.5958, 0.5719, 0.9197], ["O", 0.0413, 0.633, 0.6369], ["N", 0.5814, 0.1732, 0.3938], ["N", 0.767, 0.774, 0.8288], ["O", 0.835, 0.869, 0.9923], ["Nb", 0.4563, 0.997, 0.8625], ["O", 0.1382, 0.6911, 0.9048], ["O", 0.0203, 0.3985, 0.8297], ["O", 0.969, 0.1115, 0.8525], ["O", 0.7561, 0.7439, 0.4782], ["O", 0.7191, 0.774, 0.9204], ["O", 0.5021, 0.7015, 0.6986], ["O", 0.5113, 0.9299, 0.4106], ["Nb", 0.8419, 0.6394, 0.7432], ["N", 0.6333, 0.334, 0.7828], ["Nb", 0.0075, 0.7853, 0.9136], ["Nb", 0.7029, 0.4743, 0.7935], ["O", 0.8007, 0.4747, 0.9658], ["N", 0.0295, 0.9346, 0.4061], ["O", 0.9366, 0.127, 0.4403], ["Nb", 0.7149, 0.8503, 0.877], ["O", 0.2662, 0.9938, 0.955], ["O", 0.7394, 0.6247, 0.7059], ["Nb", 0.1215, 0.0413, 0.9286], ["O", 0.7859, 0.8283, 0.41], ["O", 0.0429, 0.8965, 0.8246], ["Nb", 0.8635, 0.745, 0.4476], ["Nb", 0.8546, 0.1486, 0.8872], ["N", 0.4985, 0.1152, 0.8223], ["O", 0.0475, 0.4808, 0.8996], ["O", 0.195, 0.9968, 0.6066], ["Nb", 0.1197, 0.0409, 0.8466], ["Nb", 0.982, 0.7291, 0.666], ["O", 0.7963, 0.5525, 0.8945], ["O", 0.3285, 0.7578, 0.4019], ["O", 0.5131, 0.4149, 0.871], ["O", 0.1963, 0.6509, 0.4689], ["O", 0.0663, 0.8795, 0.6623], ["Nb", 0.5841, 0.1004, 0.9291], ["Nb", 0.211, 0.9534, 0.6538], ["O", 0.7428, 0.1997, 0.8427], ["Nb", 0.2086, 0.5469, 0.9189], ["N", 0.6989, 0.4789, 0.4663], ["N", 0.3313, 0.3018, 0.8288], ["Nb", 0.542, 0.5065, 0.4546], ["N", 0.9635, 0.1291, 0.9235], ["N", 0.2999, 0.0115, 0.8415], ["Nb", 0.1078, 0.524, 0.8114], ["Nb", 0.6149, 0.7421, 0.8122], ["N", 0.3549, 0.5911, 0.9022], ["Nb", 0.3495, 0.7361, 0.7038], ["N", 0.9857, 0.6153, 0.8412], ["O", 0.419, 0.9203, 0.5823], ["O", 0.686, 0.6378, 0.7723], ["N", 0.063, 0.3158, 0.9547], ["N", 0.0962, 0.1792, 0.3891], ["O", 0.5768, 0.5607, 0.8199], ["Nb", 0.27, 0.9545, 0.5625], ["O", 0.8542, 0.4946, 0.7668], ["O", 0.9604, 0.5899, 0.4578], ["Nb", 0.6865, 0.7632, 0.6781], ["O", 0.0314, 0.8906, 0.9527], ["O", 0.2093, 0.0652, 0.689], ["O", 0.2982, 0.8126, 0.6613], ["O", 0.6988, 0.1918, 0.9116], ["Nb", 0.067, 0.2918, 0.9087], ["N", 0.993, 0.6573, 0.7151], ["N", 0.5822, 0.6779, 0.3856], ["N", 0.8201, 0.7573, 0.6525], ["O", 0.5049, 0.2026, 0.9606], ["O", 0.3672, 0.3786, 0.9847], ["O", 0.6694, 0.0264, 0.9659], ["Nb", 0.6306, 0.5351, 0.8719], ["Nb", 0.1452, 0.6147, 0.7374], ["Nb", 0.4624, 0.7211, 0.9074], ["O", 0.1507, 0.1403, 0.81], ["O", 0.5354, 0.0482, 0.7191], ["O", 0.4688, 0.7634, 0.956], ["O", 0.7678, 0.344, 0.4033], ["N", 0.5179, 0.446, 0.4089], ["N", 0.1964, 0.8299, 0.5374], ["N", 0.5778, 0.6997, 0.8668], ["Nb", 0.4825, 0.768, 0.4165], ["O", 0.239, 0.6045, 0.6962], ["Nb", 0.4598, 0.2707, 0.4249], ["O", 0.2481, 0.5343, 0.8365], ["Nb", 0.9238, 0.482, 0.8658], ["O", 0.4532, 0.1189, 0.8952], ["Nb", 0.8244, 0.4543, 0.4358], ["Nb", 0.2804, 0.0833, 0.4817], ["Nb", 0.504, 0.9676, 0.6243], ["O", 0.7141, 0.0678, 0.7761], ["O", 0.102, 0.9271, 0.8924], ["O", 0.6024, 0.0765, 0.6149], ["Nb", 0.6455, 0.1833, 0.8069], ["O", 0.5842, 0.8379, 0.645], ["N", 0.1403, 0.1564, 0.4657], ["O", 0.9949, 0.4341, 0.4048], ["O", 0.4887, 0.6754, 0.457], ["Nb", 0.9445, 0.7681, 0.8181], ["O", 0.7262, 0.8743, 0.7124], ["O", 0.9246, 0.3479, 0.4608], ["N", 0.2894, 0.076, 0.5307], ["N", 0.3305, 0.2834, 0.3995], ["Nb", 0.1107, 0.5476, 0.4396], ["O", 0.9024, 0.797, 0.8767]]}, "structure_after_r2scan": {"lattice_angstrom": [[11.361, 0.0, 0.0], [0.0, 11.361, 0.0], [0.0, 0.0, 38.665]], "sites_fractional": [["Ge", 0.0274, 0.0342, 0.3687], ["Ge", 0.2261, 0.2345, 0.3652], ["Ge", 0.0252, 0.5104, 0.3651], ["Ge", 0.2227, 0.717, 0.3662], ["Ge", 0.5268, 0.0314, 0.371], ["Ge", 0.7086, 0.2449, 0.3698], ["Ge", 0.525, 0.5242, 0.3667], ["Ge", 0.7297, 0.7472, 0.3674], ["Ge", 0.1292, 0.3758, 0.3274], ["Ge", 0.366, 0.1139, 0.3327], ["Ge", 0.1261, 0.8821, 0.3321], ["Ge", 0.3686, 0.6174, 0.33], ["Ge", 0.6255, 0.3834, 0.3282], ["Ge", 0.8629, 0.1264, 0.3362], ["Ge", 0.6304, 0.8917, 0.3305], ["Ge", 0.8706, 0.624, 0.3337], ["Ge", 0.993, 0.2476, 0.2955], ["Ge", 0.2515, 0.9946, 0.2929], ["Ge", 0.9974, 0.7515, 0.2958], ["Ge", 0.251, 0.4984, 0.2914], ["Ge", 0.4939, 0.2479, 0.2954], ["Ge", 0.7557, 0.0059, 0.2932], ["Ge", 0.4991, 0.754, 0.2957], ["Ge", 0.755, 0.5026, 0.293], ["Ge", 0.125, 0.125, 0.2571], ["Ge", 0.375, 0.375, 0.2571], ["Ge", 0.125, 0.625, 0.2571], ["Ge", 0.375, 0.875, 0.2571], ["Ge", 0.625, 0.125, 0.2571], ["Ge", 0.875, 0.375, 0.2571], ["Ge", 0.625, 0.625, 0.2571], ["Ge", 0.875, 0.875, 0.2571], ["Ge", 0.0, 0.0, 0.2204], ["Ge", 0.25, 0.25, 0.2204], ["Ge", 0.0, 0.5, 0.2204], ["Ge", 0.25, 0.75, 0.2204], ["Ge", 0.5, 0.0, 0.2204], ["Ge", 0.75, 0.25, 0.2204], ["Ge", 0.5, 0.5, 0.2204], ["Ge", 0.75, 0.75, 0.2204], ["Ge", 0.125, 0.375, 0.1836], ["Ge", 0.375, 0.125, 0.1836], ["Ge", 0.125, 0.875, 0.1836], ["Ge", 0.375, 0.625, 0.1836], ["Ge", 0.625, 0.375, 0.1836], ["Ge", 0.875, 0.125, 0.1836], ["Ge", 0.625, 0.875, 0.1836], ["Ge", 0.875, 0.625, 0.1836], ["Ge", 0.0, 0.25, 0.1469], ["Ge", 0.25, 0.0, 0.1469], ["Ge", 0.0, 0.75, 0.1469], ["Ge", 0.25, 0.5, 0.1469], ["Ge", 0.5, 0.25, 0.1469], ["Ge", 0.75, 0.0, 0.1469], ["Ge", 0.5, 0.75, 0.1469], ["Ge", 0.75, 0.5, 0.1469], ["Ge", 0.125, 0.125, 0.1102], ["Ge", 0.375, 0.375, 0.1102], ["Ge", 0.125, 0.625, 0.1102], ["Ge", 0.375, 0.875, 0.1102], ["Ge", 0.625, 0.125, 0.1102], ["Ge", 0.875, 0.375, 0.1102], ["Ge", 0.625, 0.625, 0.1102], ["Ge", 0.875, 0.875, 0.1102], ["Ge", 0.9989, 0.0013, 0.0709], ["Ge", 0.2501, 0.2494, 0.0748], ["Ge", 0.0003, 0.502, 0.0737], ["Ge", 0.2499, 0.7495, 0.0718], ["Ge", 0.4958, 0.0011, 0.0735], ["Ge", 0.7496, 0.2507, 0.0723], ["Ge", 0.5006, 0.5001, 0.0738], ["Ge", 0.7504, 0.7496, 0.0737], ["Ge", 0.1275, 0.3747, 0.0387], ["Ge", 0.3711, 0.1267, 0.0369], ["Ge", 0.1161, 0.8632, 0.0332], ["Ge", 0.3863, 0.6297, 0.0357], ["Ge", 0.6188, 0.372, 0.0361], ["Ge", 0.8748, 0.1354, 0.0325], ["Ge", 0.6169, 0.8723, 0.0382], ["Ge", 0.8876, 0.6361, 0.0371], ["Ge", 0.0327, 0.242, 0.9973], ["Ge", 0.2309, 0.0123, 0.0024], ["Ge", 0.962, 0.7829, 0.989], ["Ge", 0.273, 0.4825, 0.0052], ["Ge", 0.4694, 0.2715, 0.0001], ["Ge", 0.7483, 0.9894, 0.0039], ["Ge", 0.534, 0.7263, 0.9965], ["Ge", 0.7431, 0.5168, 0.0081], ["Nb", 0.0453, 0.2454, 0.4359], ["N", 0.1286, 0.6096, 0.3898], ["O", 0.2104, 0.5494, 0.9672], ["N", 0.2266, 0.9158, 0.4609], ["O", 0.8909, 0.7672, 0.7703], ["O", 0.5932, 0.9526, 0.9017], ["O", 0.7739, 0.4527, 0.8375], ["N", 0.6639, 0.6396, 0.9846], ["Nb", 0.3622, 0.059, 0.715], ["N", 0.1711, 0.1374, 0.8957], ["Nb", 0.6348, 0.9523, 0.7458], ["O", 0.802, 0.9855, 0.881], ["O", 0.4596, 0.3686, 0.4676], ["O", 0.0825, 0.6676, 0.7857], ["O", 0.328, 0.902, 0.708], ["Nb", 0.3514, 0.4079, 0.8598], ["O", 0.8251, 0.5941, 0.4117], ["N", 0.3227, 0.1101, 0.7584], ["N", 0.567, 0.842, 0.7734], ["O", 0.2658, 0.7315, 0.7436], ["O", 0.1055, 0.1028, 0.988], ["O", 0.4043, 0.8351, 0.8852], ["O", 0.4266, 0.9889, 0.6446], ["Nb", 0.3294, 0.1344, 0.8077], ["O", 0.9133, 0.3118, 0.8863], ["Nb", 0.1632, 0.7873, 0.4872], ["O", 0.1617, 0.3859, 0.4485], ["O", 0.416, 0.1328, 0.4536], ["O", 0.2427, 0.3737, 0.8977], ["N", 0.0052, 0.831, 0.4712], ["Nb", 0.7586, 0.6142, 0.942], ["O", 0.5936, 0.8918, 0.8407], ["Nb", 0.0508, 0.9794, 0.4472], ["N", 0.921, 0.6935, 0.9489], ["O", 0.1627, 0.4745, 0.7645], ["O", 0.5995, 0.5648, 0.9177], ["O", 0.0597, 0.6459, 0.6369], ["N", 0.5814, 0.1704, 0.3911], ["N", 0.7761, 0.7724, 0.8268], ["O", 0.8388, 0.8753, 0.9897], ["Nb", 0.4653, 0.9928, 0.8624], ["O", 0.1409, 0.6809, 0.9048], ["O", 0.0263, 0.3946, 0.8283], ["O", 0.9775, 0.111, 0.8541], ["O", 0.7628, 0.7334, 0.472], ["O", 0.7123, 0.7662, 0.919], ["O", 0.5046, 0.7021, 0.6995], ["O", 0.5173, 0.9237, 0.4072], ["Nb", 0.8522, 0.6364, 0.7414], ["N", 0.643, 0.3266, 0.7824], ["Nb", 0.0122, 0.7782, 0.9132], ["Nb", 0.713, 0.469, 0.7913], ["O", 0.8063, 0.4739, 0.9665], ["N", 0.0282, 0.9256, 0.4037], ["O", 0.9424, 0.1152, 0.4396], ["Nb", 0.7203, 0.8463, 0.8766], ["O", 0.2658, 0.9949, 0.9578], ["O", 0.7536, 0.6213, 0.7026], ["Nb", 0.1207, 0.0348, 0.9318], ["O", 0.7921, 0.8163, 0.4043], ["O", 0.0468, 0.8906, 0.8263], ["Nb", 0.8711, 0.7322, 0.4419], ["Nb", 0.8579, 0.1432, 0.8876], ["N", 0.5027, 0.1065, 0.8214], ["O", 0.0526, 0.4717, 0.8994], ["O", 0.2157, 0.972, 0.6037], ["Nb", 0.1265, 0.0346, 0.8495], ["Nb", 0.0081, 0.7429, 0.6669], ["O", 0.8007, 0.5425, 0.8939], ["O", 0.3331, 0.7511, 0.3992], ["O", 0.5198, 0.4099, 0.8687], ["O", 0.2086, 0.6393, 0.4654], ["O", 0.1096, 0.8801, 0.6672], ["Nb", 0.5855, 0.1021, 0.9296], ["Nb", 0.253, 0.9489, 0.6505], ["O", 0.748, 0.187, 0.842], ["Nb", 0.2118, 0.5379, 0.9192], ["N", 0.6997, 0.4674, 0.4646], ["N", 0.3353, 0.2939, 0.8286], ["Nb", 0.5434, 0.4994, 0.4536], ["N", 0.9656, 0.1253, 0.9246], ["N", 0.305, 0.0035, 0.8431], ["Nb", 0.1172, 0.5195, 0.8105], ["Nb", 0.6233, 0.7381, 0.8107], ["N", 0.3586, 0.5823, 0.9024], ["Nb", 0.3524, 0.7285, 0.6965], ["N", 0.9936, 0.6112, 0.8417], ["O", 0.4296, 0.8759, 0.5721], ["O", 0.6968, 0.6357, 0.7703], ["N", 0.0716, 0.3074, 0.9555], ["N", 0.097, 0.1707, 0.3878], ["O", 0.5878, 0.5545, 0.8174], ["Nb", 0.2799, 0.9304, 0.5576], ["O", 0.8635, 0.4907, 0.7645], ["O", 0.9702, 0.5779, 0.4577], ["Nb", 0.7071, 0.7566, 0.6746], ["O", 0.0415, 0.8798, 0.9541], ["O", 0.2558, 0.0943, 0.6773], ["O", 0.3209, 0.7869, 0.6512], ["O", 0.7035, 0.1883, 0.9116], ["Nb", 0.071, 0.2839, 0.9098], ["N", 0.0057, 0.658, 0.7144], ["N", 0.5853, 0.675, 0.3824], ["N", 0.8472, 0.781, 0.6541], ["O", 0.5094, 0.2101, 0.9602], ["O", 0.3681, 0.3791, 0.985], ["O", 0.6657, 0.0261, 0.9667], ["Nb", 0.6374, 0.5277, 0.8696], ["Nb", 0.1565, 0.6147, 0.7362], ["Nb", 0.4709, 0.7089, 0.907], ["O", 0.155, 0.1342, 0.8127], ["O", 0.5301, 0.0481, 0.7197], ["O", 0.4711, 0.7554, 0.9552], ["O", 0.7742, 0.3343, 0.4021], ["N", 0.5241, 0.4408, 0.4073], ["N", 0.1971, 0.8094, 0.5344], ["N", 0.5824, 0.6905, 0.8646], ["Nb", 0.4861, 0.7632, 0.4138], ["O", 0.2512, 0.5875, 0.6961], ["Nb", 0.4595, 0.2671, 0.423], ["O", 0.2568, 0.5289, 0.8359], ["Nb", 0.9311, 0.4753, 0.8645], ["O", 0.4551, 0.1151, 0.8953], ["Nb", 0.8289, 0.4432, 0.4353], ["Nb", 0.2877, 0.0678, 0.4784], ["Nb", 0.5245, 0.9082, 0.6132], ["O", 0.7169, 0.0609, 0.7745], ["O", 0.1019, 0.9213, 0.8943], ["O", 0.6335, 0.0049, 0.6026], ["Nb", 0.6512, 0.1742, 0.8059], ["O", 0.6002, 0.7803, 0.6371], ["N", 0.1476, 0.1434, 0.4644], ["O", 0.0009, 0.4242, 0.4036], ["O", 0.495, 0.669, 0.4541], ["Nb", 0.9539, 0.7619, 0.8174], ["O", 0.7194, 0.8717, 0.7107], ["O", 0.9298, 0.3357, 0.4603], ["N", 0.3016, 0.0571, 0.5275], ["N", 0.3296, 0.2812, 0.3982], ["Nb", 0.1157, 0.5352, 0.4384], ["O", 0.9025, 0.7853, 0.8777]]}, "definitions": "The barrier for holes is the channel's valence edge less the insulator's, and that for electrons is the insulator's conduction edge less the channel's. By our own rule, the glass's valence edge passes over one filled level for every 20 anions, which in oxides usually puts it 0.2 to 0.7 eV under the highest, and with nitrogen can put it further. Its conduction edge passes over up to as many empty levels that are spread over fewer than ten atoms.", "run_times": ["r²SCAN and HSE06 on the channel's crystal in our DFT code (8 atoms): 44 s on 16 vCPUs (Intel Xeon).", "melt, quench and vibrations of the glass with PET-MAD, 6 runs (102 atoms): 967 to 1,585 s each on 4 vCPUs (AMD EPYC, Intel Xeon).", "r²SCAN relaxation of the glass in our DFT code, 6 runs (102 atoms): 136 to 446 s each on 16 vCPUs (AMD EPYC).", "levels of the glass in our DFT code, once with HSE06 and twice with dielectric-dependent PBE0, 6 runs (102 atoms): 248 to 392 s each on 16 vCPUs (AMD EPYC).", "melt and quench of the insulator on the channel with PET-MAD, 10 runs (229 atoms): 573 to 1,327 s each on 16 vCPUs (AMD EPYC, Intel Xeon).", "r²SCAN relaxation of the stack in our DFT code, 10 runs (229 atoms): 248 to 500 s each on 16 vCPUs (AMD EPYC)."]}